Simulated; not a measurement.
{"formula": "BeO", "space_group": "P6_3mc", "property": "relaxed structure and ground state", "method": {"name": "r²SCAN+D4", "program": "dft", "in_general": "The crystal is relaxed with density functional theory in a plane-wave PAW code, using r²SCAN+D4, with spin. That is r²SCAN, a meta-GGA functional, with the D4 correction for dispersion forces. DFT starts from a learned potential's guess (PET-MAD or PET-OMat) where that lies near the starting structure, and from the starting structure too where the guess goes far. A few collinear magnetic orders are tried wherever a moment survives, and the relaxation keeps the starting symmetry unless such an order lowers it. All this is at 0 K, for perfectly ordered crystals, without zero-point energy, spin–orbit coupling or a Hubbard U. D4 adds an attraction between pairs of atoms, whose strength goes by their elements, their numbers of neighbours and their estimated charges, and a term for triples. For many elements the pairs' strength can change abruptly with the number of neighbours, which put steps of up to 40 meV per atom in the energies of their measured crystals as we scaled the cells. Such steps turned up with Be, Na, Mg, K, Ca, Cr, Mn, Fe, Co, Ni, Rb, Sr, Tc, Ru, Pd, In, Sn, Cs, Ba, Eu, Re, Os, Tl and Pb, though seldom with some of them. Smaller ones, of up to about 7 meV per atom, also turned up with some of the other elements, most often Mo and W."}, "notes": ["The dispersion term of r²SCAN+D4 can change abruptly with an atom's number of neighbours. As we scaled measured crystals' cells, this put steps of up to 23 meV per atom in the energies of some with Be. We didn't check this crystal or its elements' references for such a step. One could make its cell and energy wrong."], "structure": {"cell": {"a": 2.683, "c": 4.358}, "sites": [["Be", "2b", "1/3", "2/3", 0], ["O", "2b", "1/3", "2/3", 0.3776]], "relaxed_in": "r²SCAN+D4", "starting_structure": "a measured one from the Crystallography Open Database", "before_relaxation": {"space_group": "P6_3mc", "cell": {"a": 2.698, "c": 4.38}, "sites": [["Be", "2b", "1/3", "2/3", 0], ["O", "2b", "1/3", "2/3", 0.378]]}}, "values": {"volume_Å3_per_atom": 6.79, "density_g_per_cm3": 3.06, "formation_energy_eV_per_atom": -3.023, "band_gap_eV": 8.64, "least_direct_gap_eV": 8.64, "magnetic_order": "none"}, "measured": ["Measured at an unlisted temperature: a = 2.698 Å and c = 4.380 Å (Wyckoff, Crystal Structures, volume 1, 1963; COD 9008861). The relaxed volume is 1.6% smaller. In the measured cell, the relaxed fractional coordinates put every atom within 0.01 Å of its measured place."], "notes_on_the_results": {"notes": ["Relaxed BeO: space group P6_3mc, 4 atoms in the primitive cell, 6.79 Å³ per atom, 3.06 g/cm³", "Neighbours: Be has 4 O (3 at 1.64 and 1 at 1.65 Å) [BeO₄ tetrahedron]. O has 4 Be (3 at 1.64 and 1 at 1.65 Å). The shortest Be–Be distance is 2.67 Å.", "Formation energy: −3.023 eV per atom, from hcp Be (space group P6_3/mmc) and O₂ molecules.", "Magnetism: no moments survive from a start with parallel spins.", "Band gap (r²SCAN+D4): 8.64 eV, direct, at Γ."]}, "run_times": {"this_calculation": ["r²SCAN+D4 single point, 2 runs (4 atoms): 2 s (1,764 k-points) and 4 s (486 k-points, spin-polarised) on 4 vCPUs (Intel Xeon).", "r²SCAN+D4 relaxation (4 atoms, 486 k-points, 4 steps): 3 s on 4 vCPUs (Intel Xeon).", "r²SCAN+D4 single point with band energies, 2 runs (4 atoms, 486 k-points): 1 s (bands at 3 k-points) and 2 s (bands at 174 k-points) on 4 vCPUs (Intel Xeon).", "Together these used 48 vCPU-seconds."]}}